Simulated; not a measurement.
{"formula": "Sn", "space_group": "Fd-3m", "property": "relaxed structure and ground state", "method": {"name": "SCAN", "program": "VASP 6.6.1", "in_general": "The crystal is relaxed with density functional theory in VASP, a plane-wave PAW code, using SCAN, a meta-GGA functional, with spin. DFT starts from a learned potential's guess (PET-MAD or PET-OMat) where that lies near the starting structure, and from the starting structure too where the guess goes far. A few collinear magnetic orders are tried wherever a moment survives, and the relaxation keeps the starting symmetry unless such an order lowers it. All this is at 0 K, for perfectly ordered crystals, without zero-point energy, spin–orbit coupling, a Hubbard U or long-range dispersion forces. VASP gives the energies, forces and stresses, and our own optimiser moves the atoms and the cell, with the stress corrected for the finite cutoff."}, "notes": ["Formation energy: 0.000 eV per atom, from grey Sn (space group Fd-3m)."], "structure": {"origin_choice": 2, "cell": {"a": 6.544}, "sites": [["Sn", "8a", 0.125, 0.125, 0.125]], "relaxed_in": "SCAN", "starting_structure": "a measured one from the Crystallography Open Database", "before_relaxation": {"space_group": "Fd-3m", "origin_choice": 2, "cell": {"a": 6.491}, "sites": [["Sn", "8a", 0.125, 0.125, 0.125]]}}, "values": {"volume_Å3_per_atom": 35.03, "density_g_per_cm3": 5.63, "formation_energy_eV_per_atom": 0.0, "band_gap_eV": 0.0, "magnetic_order": "none"}, "measured": ["Measured at an unlisted temperature: a = 6.491 Å (Wyckoff, Crystal Structures, volume 1, 1963; COD 9008568). The relaxed volume is 2.5% larger."], "notes_on_the_results": {"notes": ["Relaxed Sn: space group Fd-3m, 2 atoms in the primitive cell, 35.03 Å³ per atom, 5.63 g/cm³", "Neighbours: Sn has 4 Sn at 2.83 Å [tetrahedron].", "Magnetism: no moments survive from a start with parallel spins.", "Band gap (SCAN): none, as the valence and conduction bands overlap, by at least 0.24 eV. The density of states at the Fermi level, averaged over about 0.1 eV, is 0.06 per eV per atom."]}, "run_times": {"this_calculation": ["VASP, SCAN single point (2 atoms, 4×4×4 k-mesh, spin-polarised, light settings): 92 s on 4 vCPUs (AMD EPYC).", "The learned potential PET-OMat, finite-difference Hessian to precondition DFT's relaxation, 2 runs (2 atoms): 11 to 13 s each on 4 vCPUs (AMD EPYC).", "VASP, SCAN relaxation, 2 runs (2 atoms, 3 steps): 3.6 min (9×9×9 k-mesh) and 6.2 min (12×12×12 k-mesh) on 4 vCPUs (AMD EPYC).", "VASP, SCAN single point with band energies (2 atoms, 9×9×9 k-mesh, bands at 277 k-points): 4.4 min on 4 vCPUs (AMD EPYC).", "Together these used 65 vCPU-minutes."]}}